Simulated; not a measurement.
{"formula": "Mg3Pd2Cu", "space_group": "P4/mmm", "property": "orbital make-up of the electronic states", "method": {"name": "r²SCAN, with Löwdin's projections of the states", "program": "our DFT code", "known_error": "In our tests on 61 crystals, our DFT code and VASP agreed within 0.05 eV on a centre and 1 point on a share nine times in ten, but another choice of orbitals often changes a share by 10 to 60% of itself, and typically moves a centre by 0.1 eV, or by 0.3 for an early metal's d and 0.7 for a metal's p."}, "notes": ["Our DFT code projects the states on free atoms' orbitals, made orthogonal by Löwdin's method, and our own script averages over energy, so counts and shares are approximate.", "A shell's centre is the mean energy of the middle 80% of its filled states, over all its element's atoms, and its marks are the means around their 10% and 90% points. Its count includes its share of the bonds, so a formally empty shell has one too.", "Energies are from the Fermi level, and states are counted down to −12 eV. A shell may have gaps between its marks, so its centre is a mean and needn't be a level. Weight in a distant band can pull a mark far out, and the centre too.", "Densities of states are of both spins, and are converged to about 5%, except beside narrow peaks and in dips. Those at the Fermi level are averaged over about 0.1 eV, so beside a steep edge they take in its tail."], "caution": "Some of these results are doubtful; see the notes after them.", "structure": {"cell": {"a": 3.121, "c": 9.58}, "sites": [["Mg", "1a", 0, 0, 0], ["Mg", "2g", 0, 0, 0.3355], ["Pd", "2h", 0.5, 0.5, 0.169], ["Cu", "1d", 0.5, 0.5, 0.5]], "relaxed_in": "r²SCAN", "starting_structure": "a calculated one from the Alexandria database"}, "values": {"filled_shells": {"Pd 4d": {"electrons_per_atom": 9.7, "centre_eV": -3.26, "lower_mark_eV": -4.5, "upper_mark_eV": -2.2}, "Cu 3d": {"electrons_per_atom": 9.9, "centre_eV": -3.08, "lower_mark_eV": -3.8, "upper_mark_eV": -2.5}}, "states_at_the_fermi_level_per_eV_per_atom": 0.34, "mean_states_per_eV_per_atom_in_ranges_from_the_fermi_level": {"−1.5 to 0 eV": 0.3, "−0.3 to 0 eV": 0.34, "0 to 0.3 eV": 0.34, "0 to 1.5 eV": 0.29}, "shares_at_the_fermi_level_percent": {"Pd 4d": 19, "Cu 3d": 3, "the rest": 78}, "states_at_the_fermi_level_per_eV_per_atom_of_its_element": {"Pd 4d": 0.2, "Cu 3d": 0.066}}, "ground_state": {"method": "r²SCAN", "program": "our DFT code", "energy_above_hull_meV_per_atom": 25, "magnetic_order": "none"}, "notes_on_the_results": {"notes": ["Within 1.5 eV of the Fermi level the density of states, per eV and atom and averaged over about 0.1 eV, is highest (0.36) at −0.10 eV. Within 1.5 eV of the Fermi level it is lowest (0.23) at +1.30 eV.", "The rest of the states lies in shells that aren't named, such as most elements' outer s, or in no orbital, as between the atoms. At the Fermi level it is so large that the named shells are a poor description. Most metals' empty p shells aren't projected on, so their neighbours' counts and shares take in part of that weight."]}, "run_times": {"this_property": ["Our DFT code, r²SCAN single point with density of states (6 atoms, 484 k-points, 3,087-point k-mesh for the density of states): 27 s on 4 vCPUs (AMD EPYC)."]}}